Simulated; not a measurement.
{"formula": "TiCo4In", "space_group": "F-43m", "property": "Bader charges", "method": {"name": "r²SCAN, with Bader's analysis of the density", "program": "our DFT code", "known_error": "In our tests on over 100 crystals, our DFT code's and VASP's mean charges of an element differed by 0.01 e in the median, and by about 0.3 e at most, in perchlorates, where our DFT code's match a calculation with all the electrons."}, "notes": ["A Bader charge is not an oxidation state: in a salt it's usually smaller, and in an alloy it also counts how the atoms share the space.", "Our own script averages the atoms' charges, and gives any maximum of the density on a bond between two like atoms of a non-metal or metalloid to those atoms.", "Electrons between the atoms, as in an electride, count as an atom's unless the density has a maximum there.", "The remaining notes are on the crystal's structure and ground state.", "r²SCAN puts the magnetic metals Cr, Fe and Co too low in energy beside many of their compounds, so one that has been made can seem unstable, most of all where that element is among its competing phases.", "r²SCAN can give a metal moments that are too large, or that the real one lacks, and can choose the wrong order."], "values": {"mean_charges_e": {"Ti": 1.38, "Co": -0.38, "In": 0.15}, "mean_basin_volumes_Å3": {"Ti": 10.5, "Co": 12.9, "In": 16.8}}, "structure": {"cell": {"a": 6.814}, "sites": [["Ti", "4a", 0, 0, 0], ["Co", "16e", 0.6259, 0.6259, 0.6259], ["In", "4c", 0.25, 0.25, 0.25]], "relaxed_in": "r²SCAN", "starting_structure": "a calculated one from the Alexandria database"}, "ground_state": {"method": "r²SCAN", "program": "our DFT code", "energy_above_hull_meV_per_atom": 61, "magnetic_order": "ferrimagnetic"}, "run_times": {"this_property": ["Our DFT code, r²SCAN single point with Bader charges (6 atoms, 10×10×10 k-mesh, spin-polarised): 41 s on 4 vCPUs (AMD EPYC)."]}}